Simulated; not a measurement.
{"formula": "Sc4Sb3As", "space_group": "Cmmm", "property": "optical response and colour of a metal", "method": {"name": "r²SCAN", "program": "dft", "known_error": "In our tests on 21 metals, its reflectance near 633 nm missed the measured one by 4 percentage points in the median, but by 19 to 28 in copper, TiN and AuAl₂, and in an earlier test by 38 in VN."}, "notes": ["The spectrum is that of independent particles, without local fields or spin–orbit coupling. The free electrons' damping isn't calculated, but taken as 0.1 eV. The transitions between bands are smeared by 0.1 eV, and their lifetimes, which would smooth peaks and dips, are left out.", "A reflectance is a flat surface's at normal incidence, and the colour is that of its mirror reflection in daylight. They and ε are means over polarisations. The film is free-standing and has that mean ε, and the sunlight is AM1.5G. The sphere is far smaller than the wavelength, and a value for a range is a mean over photon energy. The dip is the lowest clear local minimum from 390 to 750 nm, and its place is only rough.", "The lowest plasmon is taken as the first energy at which ε₁ rises through zero with an ε₂ under 2, or under 5 if that zero is sharp. The strongest peak of energy loss can lie far higher. Over 8 eV ε₁ often grazes zero, so the plasmon can be many eV wide, and another zero could have counted. Its energy hasn't been tested against measurement."], "values": {"unscreened_plasma_energy_of_free_electrons_eV": 2.44, "least_unscreened_plasma_energy_over_polarisations_eV": 2.31, "polarisation_of_plasmon_and_onset": "along b", "lowest_plasmon_eV": 15.95, "interband_onset_eV": null, "reflectance_percent": {"450 nm": 46, "550 nm": 41, "633 nm": 43, "650 nm": 43}, "permittivity_at_633_nm": {"ε1": 7.4, "ε2": 14}, "dip_in_reflectance": {"wavelength_nm": 540, "reflectance_percent": 41}, "interband_ε2": {"0.5 eV": 6.0, "0.75 eV": 3.9, "1 eV": 14, "1.25 eV": 17, "1.5 eV": 17, "2 eV": 14, "3 eV": 16, "5 eV": 7.6}, "colour_CIELAB": {"L*": 71, "a*": 3, "b*": -4, "C*": 5}, "sunlight_absorbed_by_an_opaque_piece_percent": 56, "daylight_through_a_10_nm_film_percent": 32, "width_of_hyperbolic_range_eV": 0.0, "absorption_of_a_small_sphere_in_water_um2_per_um3": {"400 to 700 nm": 12, "700 to 1350 nm": 4.6}, "mean_interband_ε2_from_800_to_2500_nm": 12}, "structure": {"cell": {"a": 8.206, "b": 11.57, "c": 4.077}, "sites": [["Sc", "4g", 0.2362, 0, 0], ["Sc", "4j", 0, 0.2426, 0.5], ["Sb", "2c", 0.5, 0, 0.5], ["Sb", "4e", 0.25, 0.25, 0], ["As", "2d", 0, 0, 0.5]], "relaxed_in": "r²SCAN", "starting_structure": "a calculated one from the Alexandria database"}, "ground_state": {"method": "r²SCAN", "program": "dft", "energy_above_hull_meV_per_atom": 25, "magnetic_order": "none"}, "notes_on_the_results": {"notes": ["The free electrons' plasma energy is 2.44 eV (2.3 along a, 2.6 along b and 2.4 along c). The plasmon is given for light polarised along b, where the crystal conducts best. That polarisation's ε₁ first rises through zero at 0.60 eV, but with an ε₂ of 5.6 that is too damped to count as a plasmon. The lowest zero that is sharp, or has little loss, is the plasmon at 15.95 eV.", "Up to 8 eV, the mean ε₂ of the transitions between bands has local peaks of 17 at 1.4 eV, 17 at 2.8 eV and 5.4 at 7.6 eV. For light polarised along b, the ε₂ of the transitions between bands is already over 1 at 0.3 eV, the lowest energy that is looked at, so no onset is given. A clear window, in which it stays under 1 just above the plasmon, is looked for only where the plasmon lies under 5 eV.", "At 633 nm, depending on the polarisation, it reflects 44% along a, 43% along b and 41% along c, a contrast of 3 points.", "Between 0.5 and 5 eV, a small sphere of it in water absorbs with its most prominent peak at 0.58 eV, where its cross-section for each volume is 9.1 μm² per μm³ and ε is −1.8 + 5.7i for the polarisation that absorbs most. By 5 eV that cross-section has risen further, to 64. The sphere's plasmon needs ε₁ near −3.5 and a small ε₂.", "From 3.85 eV to 3.92 eV, ε₁ is negative for one polarisation and positive for another. But to count as hyperbolic it has to be larger in size than ε₂ in both, and no such range is 0.05 eV wide. Within that stretch it comes nearest at 3.89 eV, where ε is 0.08 + 13i along a, 0.23 + 12i along b and −0.22 + 12i along c."]}, "run_times": {"this_property": ["r²SCAN single point with independent-particle optics (8 atoms, 324 k-points, 129 bands, k·p interpolation between the k-points): 2.2 min on 4 vCPUs (AMD EPYC)."]}}